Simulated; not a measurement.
{"formula": "YPt3Al2", "space_group": "P6_3/mmc", "property": "electric field gradients and quadrupole couplings", "method": {"name": "r²SCAN", "program": "dft", "known_error": "In our tests on 74 crystals, 83 quadrupole couplings of various elements lay typically 10% from the measured ones, and within 25% four times in five, though small ones can be far off."}, "notes": ["Spin–orbit coupling is left out, which can move the gradients at and beside Pt. In our tests it moved some heavy elements' by next to nothing, and Bi's in Bi₂Se₃ by over half."], "caution": "Some of these results are doubtful; see the notes after them.", "structure": {"cell": {"a": 4.324, "c": 12.666}, "sites": [["Y", "2b", 0, 0, 0.25], ["Pt", "2a", 0, 0, 0], ["Pt", "4f", "1/3", "2/3", 0.1251], ["Al", "4f", "1/3", "2/3", 0.5757]], "relaxed_in": "r²SCAN", "starting_structure": "a calculated one from the Open Quantum Materials Database"}, "values": {"sites": null}, "ground_state": {"method": "r²SCAN", "program": "dft", "energy_above_hull_meV_per_atom": 0, "magnetic_order": "none"}, "notes_on_the_results": {"notes": ["The gradients are for atoms at rest. Vzz is the tensor's principal value of largest size, in 10²¹ V/m², and η its asymmetry. A site's number counts its element's sites in the structure's order. None is given as a value, since a gradient at Pt didn't settle.", "The gradient at Pt1 didn't settle, since its Vzz of about +1.30 changes by 0.41 on a coarser mesh of k-points.", "The gradient at Pt2 didn't settle, since its Vzz of about −0.13 changes by 0.23 on a coarser mesh of k-points.", "Vzz at other sites: Y −3.89, Al +1.49.", "At another element's site that isn't called unsure, a coarser mesh of k-points may change the gradient by up to a quarter, or by 0.04 × 10²¹ V/m² where it is small."]}, "run_times": {"this_property": ["r²SCAN single point with electric field gradients (12 atoms, 1,125 k-points, 800 eV cutoff): 20 s on 16 vCPUs (AMD EPYC).", "r²SCAN single point with electric field gradients (12 atoms, 576 k-points, 800 eV cutoff): 50 s on 4 vCPUs (AMD EPYC).", "Together these used 8.7 vCPU-minutes."]}}